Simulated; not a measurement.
{"fragment": "cyclo[CCHCHCHCH]", "formula": "C5H4", "face": "MnP-type RhSi(011)", "about": "Part of a network of reactions for the thermal atomic layer deposition of RhSi on itself. The slab was cut from the crystal at rev-vdW-DF2's lattice (a = 5.570, b = 3.107, c = 6.393 Å), and is 7.0 Å thick, with its lowest 50% of atoms held and Si outermost. In rev-vdW-DF2 it had the lowest surface energy of 38 endings of 9 low-index faces that aren't polar, each in its smallest cell, at chemical potentials midway between those of the film's equilibria with its two neighbouring solids. In rev-vdW-DF2's tests of this slab with Cl, CO and an adatom, a finer k-mesh than the energies' moved an energy of adsorption by up to 0.02 eV (1.2%), and more held layers by 0.05 eV (3.8%), where the percentages are of those energies' mean size. The film is taken to be this form of the crystal, though it may grow in another, or be amorphous.", "method": "Plane-wave PAW DFT. rev-vdW-DF2 made the structures and vibrations, from starts that learned potentials proposed, and r²SCAN+rVV10, optB88-vdW and RPBE are single points on those structures. optB88-vdW is close kin to rev-vdW-DF2, so their agreement shows little, and RPBE has no dispersion, so it binds large fragments too weakly. A star marks what is adsorbed. Each fragment is alone in its cell on a clean face, where a film that grows is crowded and rough. Energies are electronic, with no zero-point energy unless they say so. The slab is Rh48Si48, with its lowest 48 atoms held, in a cell of 1.58 nm² by 22.5 Å, with a dipole correction. Its k-mesh is 2×2 shifted for structures and 2×2 shifted for energies, which are extrapolated from a Gaussian smearing of 0.2 eV. Each energy had a search for lower electronic states. rev-vdW-DF2's also tested for a magnet, and the other methods have spin only where it found one. Free molecules and solids were relaxed in rev-vdW-DF2 too, in cells and meshes of their own, and each method has one cutoff for them and the slab. Atoms count as bonded within 1.22 times the sum of their covalent radii plus 0.1 Å, and hollows of different stacking aren't told apart. Wavenumbers are with the slab held still, so by the reduced mass the stretch of a bond to one of its atoms is too low, by up to about half where that atom is much the lighter.", "search": "The learned potential PET-MAD relaxed 112 starts, which were made by docking it at random sites. It then tried 96 changes to the lowest. Another learned potential relaxed 144 more starts. DFT relaxed 5 of the proposed structures.", "known_errors": ["Against 9 binding energies of H, O and small molecules on Ru, Rh and Ir, derived from measurements, the mean absolute error was 0.33 eV (29% of the mean size) in rev-vdW-DF2, 0.49 (43%) in r²SCAN+rVV10, 0.33 (29%) in optB88-vdW and 0.29 (25%) in RPBE. In rev-vdW-DF2, all of them were too strong. RPBE's error is mostly that of NH₃ and two alkanes, which it binds too weakly or not at all. In rev-vdW-DF2, 7 differences between them of over 0.2 eV (0.61 on average) were 25% off, and 100% had the right sign. So rev-vdW-DF2 missed our pass mark (0.2 eV and 25%, with differences under 50% off and 85% right in sign). Trends between faces are barely tested. No measured case had a halogen, a precursor or a large ligand, or was on Mo or a compound.", "A random 75 early fragments were searched again, about three times as hard and from another seed. In rev-vdW-DF2 that found a state over 0.1 eV lower (3% of a mean formation energy) in 6 of them, by at most 0.8 eV. The larger ones among them had had about 50 to 65 starts on PET-MAD, where later ones have 112."], "formation_energy_eV": {"reaction": "5 CH4(g) → cyclo[CCHCHCHCH]* + 8 H2(g)", "rev-vdW-DF2": 5.58, "r²SCAN+rVV10": 6.21, "optB88-vdW": 5.54, "RPBE": 7.06, "range": "1.52 eV, 25% of their mean size (0.67 eV without RPBE)", "signs": "agree"}, "in_rev-vdW-DF2": {"bonded": "C to 1 Rh and 1 Si; C to 1 Si", "bonds_to_the_slab_Å": {"C1–Si(s)": [1.9], "C1–Rh(s)": [2.3], "C2–Si(s)": [2.04]}, "own_bonds_Å": {"C1–C2": 1.53, "C2–H3": 1.1, "C2–C4": 1.45, "C4–H5": 1.09, "C4–C6": 1.38, "C6–H7": 1.09, "C1–C8": 1.42, "C6–C8": 1.43, "C8–H9": 1.09}, "bader_charge_e": -1.06, "bader_charges_e": {"C1": -0.7, "C2": -0.47, "H3": 0.06, "C4": -0.03, "H5": 0.05, "C6": -0.02, "H7": 0.04, "C8": -0.05, "H9": 0.05}, "work_function_eV": {"clean": 4.84, "with_it": 4.48}, "d_band_centre_of_the_bonded_atoms_when_clean_eV": -2.05, "largest_move_of_a_slab_atom_Å": 0.21, "wavenumbers_cm-1": "69 96 202 222 273 331 565 617 742 796 813 828 836 905 963 1006 1051 1083 1167 1212 1327 1371 1468 3002 3041 3109 3126", "poses_and_their_eV_above_it_on_the_structures_mesh": [["C to 1 Rh and 1 Si; C to 1 Si", 0.0], ["C to 1 Rh and 1 Si; C to 1 Si", 0.02], ["C to 1 Rh and 1 Si; C to 1 Si; C to 1 Rh", 0.12], ["C to 1 Si (×2); C to 1 Rh", 0.34]], "structure_Å": "C1 0.00 0.00 1.33; C2 1.34 0.46 1.90; H3 2.04 -0.30 2.28; C4 1.02 1.58 2.76; H5 1.75 2.13 3.36; C6 -0.32 1.89 2.66; H7 -0.83 2.72 3.15; C8 -0.95 0.93 1.81; H9 -2.03 0.85 1.64; Rh(s) -0.03 0.74 -0.85; Si(s) -0.24 -1.50 0.18; Si(s) 2.17 1.08 0.15"}, "run_times": ["a search for a fragment's poses with the learned potential PET-MAD (105 atoms): 1,056 s on 16 vCPUs (Intel Xeon).", "relaxations with a learned potential, and not DFT (105 atoms): 14 s on one shared H100.", "rev-vdW-DF2 relaxation of a slab, 6 runs (96 to 105 atoms): 34 to 258 s each on 16 vCPUs (AMD EPYC).", "rev-vdW-DF2 single point on a slab, with a search for lower electronic states, 3 runs (96 to 105 atoms): 20 to 224 s each on 16 vCPUs (AMD EPYC).", "r²SCAN+rVV10 single point on a slab, with a search for lower electronic states, 2 runs (96 to 105 atoms): 98 to 131 s each on 16 vCPUs (AMD EPYC).", "optB88-vdW single point on a slab, with a search for lower electronic states, 2 runs (96 to 105 atoms): 34 to 44 s each on 16 vCPUs (AMD EPYC).", "RPBE single point on a slab, with a search for lower electronic states, 2 runs (96 to 105 atoms): 19 to 26 s each on 16 vCPUs (AMD EPYC).", "rev-vdW-DF2 force constants of an adsorbate by finite differences in the DFT code, 2 runs (105 atoms): 417 to 530 s each on 16 vCPUs (AMD EPYC)."]}